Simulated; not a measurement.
{"material": "amorphous Si₉₄Mg₆ oxynitride with 73% N", "nominal_atomic_percent": {"Mg": 2.48, "N": 42.85, "O": 15.85, "Si": 38.82}, "how_its_cells_were_made": "The learned potential PET-MAD-S 1.6 cooled 6 melts of about 100 atoms (starting temperature 3600 to 4200 K) at 79 to 93 K/ps, with its pressure corrected to DFT's, to 45% of their starting temperature, and then to 300 K in a few ps. VASP, in r²SCAN+rVV10 without spin, then relaxed each glass's atoms and volume at 0 K. Springs kept the hot anions from pairing. So fast a quench leaves more disorder than a real glass has, and the composition may really crystallise or unmix.", "cell": "Number 4 of 6. One cell's values scatter about the glass's.", "atoms_in_the_cell": {"Mg": 3, "N": 42, "O": 16, "Si": 38}, "structure": {"method": "A learned potential's quench, last relaxed in r²SCAN+rVV10 by our DFT code.", "cubic_cell_side_angstrom": 10.487, "positions_angstrom": {"Mg": [[2.86, 2.88, 3.42], [1.0, 9.92, 4.69], [2.48, 8.54, 8.33]], "N": [[0.4, 7.5, 6.63], [0.1, 5.18, 0.11], [3.09, 1.19, 2.14], [9.85, 10.32, 5.94], [6.36, 8.65, 8.14], [3.82, 4.57, 8.76], [1.77, 5.23, 7.05], [5.1, 8.85, 5.66], [5.01, 0.24, 3.87], [0.16, 5.43, 4.54], [0.99, 3.32, 2.58], [9.23, 3.42, 1.65], [2.75, 6.53, 4.73], [1.9, 3.3, 5.03], [6.61, 7.48, 1.05], [2.57, 0.51, 10.03], [6.15, 2.65, 4.93], [4.38, 4.5, 3.43], [7.82, 5.18, 0.29], [2.73, 9.13, 3.63], [6.16, 0.67, 6.45], [9.76, 2.42, 4.31], [10.22, 8.17, 4.16], [4.04, 10.08, 7.97], [4.96, 9.89, 1.29], [2.99, 2.36, 7.42], [8.89, 6.57, 8.59], [10.08, 1.19, 8.62], [0.57, 0.19, 2.74], [1.08, 2.4, 0.18], [1.21, 6.93, 2.24], [7.89, 7.93, 6.04], [5.19, 5.05, 0.8], [6.71, 8.33, 3.36], [8.83, 6.3, 2.54], [4.15, 7.21, 2.44], [8.37, 2.2, 6.7], [4.27, 4.72, 6.36], [1.2, 7.36, 9.51], [9.4, 8.91, 8.17], [2.73, 5.35, 0.85], [2.73, 0.19, 5.6]], "O": [[5.61, 2.22, 2.33], [9.0, 3.77, 8.88], [8.88, 0.97, 1.92], [3.86, 2.87, 0.27], [5.92, 6.35, 9.15], [0.0, 10.2, 0.18], [7.82, 0.58, 4.39], [5.68, 6.39, 4.93], [0.29, 3.12, 7.06], [7.06, 4.38, 2.91], [1.41, 10.18, 7.81], [2.39, 9.13, 1.14], [5.87, 2.99, 7.8], [8.94, 8.82, 1.66], [3.86, 7.16, 7.74], [4.07, 8.28, 9.9]], "Si": [[10.4, 7.45, 8.38], [0.5, 3.74, 4.22], [4.33, 3.44, 7.55], [5.48, 8.31, 2.06], [7.97, 7.97, 7.82], [2.67, 1.86, 0.55], [7.9, 7.71, 2.22], [6.26, 0.89, 4.75], [4.25, 5.56, 4.88], [5.86, 3.46, 3.43], [3.87, 9.77, 4.8], [9.51, 2.63, 7.9], [6.4, 6.03, 0.19], [6.68, 2.3, 6.6], [1.8, 3.46, 6.65], [9.85, 2.1, 2.63], [2.89, 0.59, 7.22], [1.22, 6.19, 5.71], [4.8, 0.8, 2.31], [0.76, 0.9, 9.87], [10.32, 6.7, 3.34], [3.35, 5.61, 7.53], [3.59, 9.67, 0.17], [6.39, 7.87, 5.0], [10.22, 10.3, 7.62], [3.86, 4.45, 10.39], [5.12, 7.68, 8.76], [9.81, 10.16, 1.66], [1.31, 6.37, 0.49], [9.08, 5.22, 9.65], [8.27, 4.76, 1.9], [2.6, 7.46, 3.22], [5.45, 9.77, 7.11], [4.11, 5.57, 1.98], [9.0, 1.27, 5.32], [0.32, 3.73, 1.03], [2.13, 10.18, 2.37], [9.57, 8.37, 5.67]]}}, "density": {"method": "The volume that VASP's r²SCAN+rVV10 gave after the learned potential's quench.", "known_error": "It was 4% from the measured density (root mean square) in 45 oxide glasses and dense films.", "g_per_cm3": 2.86}, "thermal_conductivity": {"method": "Calculated by the harmonic theory of Allen and Feldman, in r²SCAN+rVV10 without spin, by our plane-wave PAW DFT code. That relaxed the cell's atoms again at its volume, to 0.003 eV/Å, and found its force constants by perturbation theory, at 500 eV and Γ. They were interpolated to 4×4×4 wavevectors, with the long-ranged forces of the Born charges. A mode's diffusivity sums its couplings to the others by the heat flux, and we gave that sum's delta function a Gaussian's standard deviation of 1.8 meV, which is four spacings of the lower half of the modes. The modes have Bose–Einstein statistics, and the structure is frozen at every temperature. Anharmonicity, the long free paths of sound waves, any electrons' heat and a film's interfaces are left out.", "known_error": "It usually reads low, and it failed its check on films. For about 55 bulk oxide glasses at room temperature, it gave a median 0.8 of the measured value, and 0.65 to 1.1 for eight in ten. About a quarter of those were measured as diffusivities, which we multiplied by our own heat capacities. For 19 oxide and nitride films the median was 0.8 too, but that range was 0.5 to 1.6, and it predicted the changes between one laboratory's films no better than assuming none. In–Zn and In–Ga–Zn oxides read 0.45 to 0.75, and no oxide of Hf or Zr could be checked. Other temperatures are nearly unchecked, and the cold values can be much lower still, as Si₃N₄'s was at 100 K.", "cautions": ["Some of these results are doubtful; see the notes after them."], "at_300_k_w_per_m_k": 1.24, "along_x_y_and_z_at_300_k_w_per_m_k": [1.28, 1.26, 1.17], "by_temperature_w_per_m_k": {"100 K": 0.45, "150 K": 0.733, "200 K": 0.951, "250 K": 1.11, "300 K": 1.24, "400 K": 1.4, "500 K": 1.51, "600 K": 1.57}, "notes_on_the_results": {"cautions": ["In this cell, halving or doubling the Gaussian changes the value at 100 K by 10%."]}}, "dielectric_response": {"method": "Perturbation theory in r²SCAN+rVV10 by our DFT code, on a shifted 2×2×2 mesh, with the ions' part from the harmonic modes at Γ. One soft mode can dominate that part in a cell.", "known_error": "These weren't themselves checked against measurements. In 356 oxide cells both constants were a median 2% above those of a method in VASP, whose static constant erred by about 25% against measured oxides. That one was 1.6 to 1.8 times too high for five of nine films with much La or Zr, and only 0.4 to 0.6 of the four highest measured constants, those of Nb₂O₅, SrTa₂O₆, LaLuO₃ and a bismuth borate.", "electronic_dielectric_constant": 3.54, "static_dielectric_constant": 8.02, "mean_born_charges_e": {"Mg": 2.01, "N": -2.33, "O": -1.96, "Si": 3.25}}, "run_times": ["r²SCAN+rVV10 relaxation, perturbation theory with a field and Allen–Feldman sums in our DFT code (99 atoms): 369 s on 16 vCPUs (AMD EPYC)."]}